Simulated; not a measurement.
{"formula": "Cs2Pd(N3)4", "space_group": "P2_1/c", "property": "Bader charges", "method": {"name": "r²SCAN, with Bader's analysis of the density", "program": "our DFT code", "known_error": "In our tests on over 100 crystals, our DFT code's and VASP's mean charges of an element differed by 0.01 e in the median, and by about 0.3 e at most, in perchlorates, where our DFT code's match a calculation with all the electrons."}, "notes": ["Sites are numbered by element in the order of the structure's list, and are given only where an element's atoms differ by 0.05 e or more.", "A Bader charge is not an oxidation state: in a salt it's usually smaller, and in an alloy it also counts how the atoms share the space.", "Our own script averages the atoms' charges, and gives any maximum of the density on a bond between two like atoms of a non-metal or metalloid to those atoms.", "The remaining notes are on the crystal's structure and ground state.", "r²SCAN makes azides too stable beside N₂. So an azide can seem stable though the real one would release energy by giving off N₂.", "The gap in r²SCAN is typically 20 to 30% too narrow, by our tests."], "structure": {"cell": {"a": 7.158, "b": 7.331, "c": 11, "beta": 104.83}, "sites": [["Cs", "4e", 0.2901, 0.161, 0.3184], ["Pd", "2a", 0, 0, 0], ["N", "4e", 0.1336, 0.5731, 0.3649], ["N", "4e", 0.1585, 0.6794, 0.6265], ["N", "4e", 0.1928, 0.6685, 0.0993], ["N", "4e", 0.2343, 0.5198, 0.0825], ["N", "4e", 0.2935, 0.6348, 0.3887], ["N", "4e", 0.4471, 0.6945, 0.4025]], "relaxed_in": "r²SCAN", "starting_structure": "a calculated one from the Open Quantum Materials Database"}, "values": {"mean_charges_e": {"Cs": 0.91, "Pd": 0.79, "N": -0.22}, "charges_of_unlike_sites_e": {"N1": -0.31, "N2": -0.31, "N3": -0.23, "N4": -0.12, "N5": -0.22, "N6": -0.12}, "mean_basin_volumes_Å3": {"Cs": 37.9, "Pd": 20.9, "N": 15.0}}, "ground_state": {"method": "r²SCAN", "program": "our DFT code", "energy_above_hull_meV_per_atom": 285, "magnetic_order": "none"}, "run_times": {"this_property": ["Our DFT code, r²SCAN single point with Bader charges (30 atoms, 72 k-points): 28 s on 16 vCPUs (AMD EPYC)."]}}